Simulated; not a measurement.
{"formula": "Ba2Ni3Fe8Sb2O22", "space_group": "C2/m", "property": "band gap", "method": {"name": "HSE06, without phonons or spin–orbit coupling, but for the values that name the coupling", "program": "dft", "known_error": "In our tests on 44 magnetic insulators of 3d metals, HSE06 missed the measured gap, mostly an edge of absorption, by 0.7 eV on average, and was usually too wide."}, "notes": ["The least direct gap is taken within one spin.", "That is with the moments along c, and is only an estimate, since a magnet's band edges may be other states in the two methods.", "The remaining notes are on the crystal's structure and ground state.", "r²SCAN+U can choose the wrong magnetic order, or give one to a crystal that really has none.", "With a U, an order of the d orbitals can distort a crystal far more than it really does."], "caution": "The crystal's structure or ground state is in some doubt; see the notes after the results.", "values": {"band_gap_eV": 1.49, "gap_type": "between opposite spins", "valence_top_at": "Γ", "conduction_bottom_at": "Γ", "least_direct_gap_eV": 2.04, "least_direct_gap_at": "Γ", "band_gap_with_spin_orbit_eV": 1.49, "sizes_of_the_largest_moments_within_atomic_spheres_μB": {"Fe": 4, "Ni": 1.66, "O": 0.29}}, "structure": {"cell": {"a": 10.327, "b": 5.901, "c": 14.25, "beta": 90.11}, "sites": [["Ba", "4i", 0.3307, 0, 0.4256], ["Ni", "2a", 0, 0, 0], ["Ni", "4i", 0.0022, 0, 0.6226], ["Fe", "4i", 0.1669, 0, 0.1717], ["Fe", "4i", 0.333, 0, 0.9549], ["Fe", "8j", 0.084, 0.2508, 0.8285], ["Sb", "4i", 0.3336, 0, 0.6762], ["O", "4i", 0.0003, 0, 0.2394], ["O", "4i", 0.1587, 0, 0.9139], ["O", "4i", 0.1816, 0, 0.5938], ["O", "4i", 0.3329, 0, 0.0906], ["O", "4i", 0.4987, 0, 0.2462], ["O", "8j", 0.0789, 0.239, 0.0868], ["O", "8j", 0.0959, 0.2673, 0.4072], ["O", "8j", 0.2498, 0.2498, 0.7558]], "relaxed_in": "r²SCAN+U (U = 2.4 eV on Ni and 2.5 eV on Fe)", "starting_structure": "a calculated one from the Materials Project"}, "ground_state": {"method": "r²SCAN+U", "program": "dft", "energy_above_hull_meV_per_atom": 42, "band_gap_eV": 0.77, "band_gap_with_spin_orbit_eV": 0.77, "magnetic_order": "ferrimagnetic", "kind_of_order_is_decided_in_this_method": false}, "notes_on_the_results": {"notes": ["The valence top is in the majority spin, and the conduction bottom in the other.", "Spin–orbit coupling doesn't change the gap in r²SCAN+U on this structure, and so is taken not to change HSE06's.", "The remaining notes are on the crystal's structure and ground state.", "The crystal's relaxation began in space group P-3m1 with 37 atoms in the primitive cell, and didn't keep that symmetry.", "The magnetic order is undecided, since the lowest states are too close to rank with confidence.", "The gap depends on the order: in r²SCAN+U and on the same k-points, another state, with opposed spins and no net moment, has a gap that is 0.06 eV wider."]}, "run_times": {"this_property": ["HSE06 single point with band energies (37 atoms, 24 k-points, bands at 4 k-points, spin-polarised): 2.3 min on 32 vCPUs (Intel Xeon)."]}}